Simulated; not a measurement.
{"formula": "CsCl", "space_group": "Fm-3m", "property": "dielectric response", "method": {"name": "r²SCAN perturbation theory for the field, and r²SCAN+rVV10 finite displacements for the vibrations, at 0 K", "program": "dft", "known_error": "In our tests against measurements, in r²SCAN, electronic permittivities of main-group and closed-shell compounds were typically 4% too high (65 crystals), and static ones under 20 were 4% off (85, mostly measured at room temperature)."}, "notes": ["The indices and the reflectance, at normal incidence, hold well below the gap and above the vibrations, and the polarisability is by Clausius and Mossotti's relation.", "The listed frequencies are harmonic, at Γ and transverse, with each degenerate set given once. Stability away from Γ wasn't calculated.", "The remaining notes are on the crystal's structure and ground state.", "A real form can lie above another if it is made at high pressure or temperature. DFT can also misrank two forms, as r²SCAN puts rutile above anatase, and hcp Co above bcc.", "The gap of a halide in r²SCAN+rVV10 is typically 25 to 35% too narrow, by our tests."], "values": {"static_permittivity": 5.05, "electronic_permittivity": 2.37, "ionic_permittivity": 2.68, "refractive_index": 1.54, "principal_refractive_indices": [1.538, 1.538, 1.538], "birefringence": 0.0, "reflectance_below_the_gap": 0.045, "electronic_polarisability_Å3_per_formula_unit": 6.2, "static_permittivity_tensor": [[5.05, 0, 0], [0, 5.05, 0], [0, 0, 5.05]], "electronic_permittivity_tensor": [[2.37, 0, 0], [0, 2.37, 0], [0, 0, 2.37]], "born_charges_e": [{"site": "Cs", "mean": 1.24}, {"site": "Cl", "mean": -1.24}], "infrared_active_frequencies_cm-1": [110], "permittivity_that_each_adds": [2.68], "other_optical_frequencies_cm-1": [], "highest_polar_longitudinal_frequency_cm-1": 161}, "measured": ["Measured on CsCl (Pm-3m): electronic permittivity 2.62.", "Measured on CsCl (Pm-3m): electronic permittivity 2.6 (table mostly at 300 K).", "Measured on CsCl (phase not stated): electronic permittivity 2.6 (from n squared).", "Measured on CsCl (Pm-3m): highest zone-centre phonon 101 cm⁻¹ (film, far-infrared transmission).", "Measured: refractive index 1.534 (at 589 nm, 6-coordinate polymorph).", "Measured: refractive index 1.531 (rock-salt, at 656 nm, high-temperature phase).", "Measured on CsCl (Pm-3m): static permittivity 7.2.", "Measured on CsCl (Pm-3m): static permittivity 6.95.", "Measured on CsCl (Pm-3m): static permittivity 7.2 (infrared reflectivity oscillator fit).", "Measured on CsCl (CsCl type, Pm-3m): zone-centre LO phonon 165 cm⁻¹ (infrared reflectivity oscillator fit)."], "structure": {"cell": {"a": 6.923}, "sites": [["Cs", "4a", 0, 0, 0], ["Cl", "4b", 0.5, 0.5, 0.5]], "relaxed_in": "r²SCAN+rVV10", "starting_structure": "a calculated one from the Materials Project"}, "ground_state": {"method": "r²SCAN+rVV10", "program": "dft", "energy_above_hull_meV_per_atom": 39, "magnetic_order": "none"}, "notes_on_the_results": {"notes": ["The ions' part of the static permittivity comes from the vibration at 110 cm⁻¹, whose kinetic energy is 79% Cl and 21% Cs.", "The structure's symmetry forbids piezoelectricity.", "The remaining notes are on the crystal's structure and ground state.", "The crystal lies 39 meV per atom above another structure of this formula, a measured one (COD 9008789) in space group Pm-3m."]}, "run_times": {"this_property": ["r²SCAN+rVV10 finite-difference Γ-point phonons with their ground state (2 atoms, 5×5×5 k-mesh): 11 s on 4 vCPUs (Intel Xeon).", "r²SCAN DFPT permittivity and Born charges with their ground state (2 atoms, 5×5×5 k-mesh, further k-points of its own for the field's response): 8 s on 4 vCPUs (AMD EPYC).", "Together these used 76 vCPU-seconds."]}}